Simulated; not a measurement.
{"formula": "Sr3La3ScSe8", "space_group": "R-3m", "property": "Bader charges", "method": {"name": "r²SCAN+rVV10, with Bader's analysis of the density", "program": "our DFT code", "known_error": "In our tests on over 100 crystals, our DFT code's and VASP's mean charges of an element differed by 0.01 e in the median, and by about 0.3 e at most, in perchlorates, where our DFT code's match a calculation with all the electrons."}, "notes": ["Sites are numbered by element in the order of the structure's list, and are given only where an element's atoms differ by 0.05 e or more.", "A Bader charge is not an oxidation state: in a salt it's usually smaller, and in an alloy it also counts how the atoms share the space.", "Our own script averages the atoms' charges, and gives any maximum of the density on a bond between two like atoms of a non-metal or metalloid to those atoms.", "Electrons between the atoms, as in an electride, count as an atom's unless the density has a maximum there."], "structure": {"cell": {"a": 8.529, "c": 21.434}, "sites": [["Sr", "9d", 0.5, 0, 0.5], ["La", "9e", 0.5, 0, 0], ["Sc", "3a", 0, 0, 0], ["Se", "6c", 0, 0, 0.2508], ["Se", "18h", 0.1548, 0.8452, 0.0753]], "relaxed_in": "r²SCAN+rVV10", "starting_structure": "a calculated one from the Alexandria database"}, "values": {"mean_charges_e": {"Sr": 1.46, "La": 1.72, "Sc": 1.79, "Se": -1.41}, "charges_of_unlike_sites_e": {"Se1": -1.48, "Se2": -1.39}, "mean_basin_volumes_Å3": {"Sr": 19.4, "La": 23.1, "Sc": 11.6, "Se": 38.3}}, "ground_state": {"method": "r²SCAN+rVV10", "program": "our DFT code", "energy_above_hull_meV_per_atom": 68, "magnetic_order": "none"}, "notes_on_the_results": {"notes": ["The remaining notes are on the crystal's structure and ground state.", "The ground state's Fermi level lies about 0.7 eV above a gap of about 1.8 eV, with 2 electrons between them for every 15 atoms."]}, "run_times": {"this_property": ["Our DFT code, r²SCAN+rVV10 single point with Bader charges (15 atoms, 6×6×6 k-mesh): 19 s on 16 vCPUs (AMD EPYC)."]}}